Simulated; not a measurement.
{"step": "SiH3N(CH3)2* → N(CH3)2* + SiH3*", "covered_by": "C6H6*, 3 in the cell, or 1.7 a nm²", "abbreviations": {"C6H6": "benzene, C6H6"}, "face": "C54-TiSi₂(111)", "about": "Part of a network of reactions for the thermal atomic layer deposition of TiSi2 on itself. The slab was cut from the crystal at rev-vdW-DF2's lattice (a = 4.805, b = 8.267, c = 8.541 Å), and is 6.9 Å thick, with its lowest 42% of atoms held and Si outermost. In rev-vdW-DF2 it had the lowest surface energy of 26 endings of 9 low-index faces that aren't polar, each in its smallest cell, at chemical potentials midway between those of the film's equilibria with its two neighbouring solids. In rev-vdW-DF2's tests of this slab with Cl, CO and an adatom, a finer k-mesh than the energies' moved an energy of adsorption by up to 0.01 eV (1.1%), a wider cell (where the site was the same) by 0.006 eV (0.5%), and more held layers by 0.04 eV (3.5%), where the percentages are of those energies' mean size. The film is taken to be this form of the crystal, though it may grow in another, or be amorphous.", "method": "Plane-wave PAW DFT in our DFT code. rev-vdW-DF2 made the structures and vibrations, from starts that learned potentials proposed, and r²SCAN+rVV10, optB88-vdW and RPBE are single points on those structures. optB88-vdW is close kin to rev-vdW-DF2, so their agreement shows little. RPBE has no dispersion, so it binds large fragments too weakly, to the slab and to each other. A star marks what is adsorbed. Energies are electronic, with no zero-point energy unless they say so. PET-MAD ran with D3 dispersion. The slab is Ti32Si64, with its lowest 40 atoms held, in a cell of 1.82 nm² by 25 Å, with a dipole correction. Its k-mesh is 2×2 shifted for structures and 2×2 shifted for energies, which are extrapolated from a Gaussian smearing of 0.2 eV. Each energy had a search for lower electronic states. rev-vdW-DF2's also tested for a magnet, and the other methods have spin only where it found one. In a bond or a structure the slab's atoms are marked (s) and the layer's (l), and z is from the slab's highest atom under the layer alone. Atoms count as bonded within 1.22 times the sum of their covalent radii plus 0.1 Å, and hollows of different stacking aren't told apart. Wavenumbers are with the slab held still, so by the reduced mass the stretch of a bond to one of its atoms is too low, by up to about half where that atom is much the lighter. The layer is held still too, so the stretch of a heavy atom's bond to one of its light atoms can be several times too low. The layer's copies are spectators, and whatever the equation names is added to them. Every structure has that same count, which stay whole on the slab but are arranged anew, and its energy is taken against the layer alone, as its own search arranged it, which needn't be the lowest way. What is added can squeeze the spectators into the rest of a small cell, which can cost more than on a wide face at this coverage. Only a metal atom that is added, bare or in a complex, may bond to spectators, and not if one of its ligands is their like. Any other bond to one counts as another species, and so as another step. Whether such a layer would form, or last at a process's temperature, isn't tested here. Each reactant and product is at its lowest found, in a cell of its own with the whole layer. But SiH3N(CH3)2* was sought by landing the free molecule, so a lower form may lie behind a barrier. A path may pass through such a form, and the values still count from the given one.", "the_layer_alone_in_rev-vdW-DF2": {"copies_by_their_bonds": {"no bond to the slab": 3}}, "search": "The learned potential PET-MAD began 18 scans and 40 guesses with the bonds half made, tried tops in 64 further arrangements of the spectators, and refined the lowest. DFT tried 3 of its lowest paths, and a lower one may exist. Moves between sites, of the spectators too, are taken to be faster than the step.", "known_errors": ["Against 15 barriers of small molecules on Ru, Rh, Ir and NiAl, derived from measurements (three are those of functionals that match molecular beams, one of them RPBE), the mean absolute error was 0.41 eV (46% of the mean size) in rev-vdW-DF2, 0.50 (55%) in r²SCAN+rVV10, 0.35 (39%) in optB88-vdW and 0.16 (18%) in RPBE. On average rev-vdW-DF2 put the 7 from the gas 0.56 eV (77%) too low, the 5 splittings on the surface 0.29 eV (31%) too low and the 3 recombinations 0.28 eV (22%) too high. In rev-vdW-DF2, 29 differences between them of over 0.2 eV (0.87 on average) were 58% off, and 86% had the right sign. So rev-vdW-DF2 missed our pass mark (0.2 eV and 25%, with differences under 50% off and 85% right in sign). RPBE met it. Trends between faces are barely tested. No measured case had a halogen, a precursor or a large ligand, or was on Mo or a silicide.", "That check is of clean faces. Among spectators only two values were checked, water's binding among O on Ru and CO's barrier to burning among O on Rh (with 0.44 of a layer, against the measured 0.5), and the mean absolute error was 0.18 eV (20% of the mean size) in rev-vdW-DF2, 0.33 (37%) in r²SCAN+rVV10, 0.18 (21%) in optB88-vdW and 0.27 (30%) in RPBE. These are too few for a pass.", "A lower arrangement may exist. A fragment that is no step's reactant has seldom had such a start.", "Of 161 random states and tops on covered faces, a search twice as long from another seed found one lower by over 0.1 eV for 29 (18%), by 1.12 eV at most, and only a higher one for 25. It found one for 1 of the 2 that had none.", "In 14 random cases with no spin in the narrower cells, VASP's r²SCAN+rVV10 gave the saddles' heights over their two ends within 0.008 eV of this program's on average (1.0% of their mean size), and 0.04 eV at worst."], "outcome": "The top is a saddle that was converged on DFT's forces, with a negative curvature along its mode. DFT relaxations from its two sides gave the structures before and after it. Those could stop at 0.05 eV/Å, so either may be a shelf and no true minimum.", "top_above_the_reactants_eV": {"covered": {"rev-vdW-DF2": 0.34, "r²SCAN+rVV10": 0.4, "optB88-vdW": 0.31, "RPBE": 0.35, "range": "0.09 eV, 26% of their mean size (0.09 eV without RPBE)"}}, "top_above_the_free_molecule_eV": {"covered": {"rev-vdW-DF2": -0.7, "r²SCAN+rVV10": -0.67, "optB88-vdW": -0.72, "RPBE": 0.32, "range": "1.04 eV, 173% of their mean size (0.05 eV without RPBE)", "signs": "differ, but only by RPBE's"}}, "rates": {"about": "By transition-state theory, at kT/h over the highest in free energy of the top and the two sides, with no tunnelling, diffusion or count of equivalent paths. Where two fragments meet, a constant is per site, and is to be multiplied by both coverages. The adsorbate's atoms vibrate harmonically on a rigid slab, with imaginary modes and those under 50 cm⁻¹ raised to that, which understates the entropy of what is loosely bound. They leave out the layer's own vibrations and the entropy of its arrangements. The products apart have no energy here, so no rise to them is counted.", "°C": [200, 300, 400], "forward": {"rev-vdW-DF2_zero_point_change_to_the_top_eV": 0.0, "rev-vdW-DF2_prefactor_over_the_top_at_300_°C_per_s": "3.9e+12", "log10_rate_constant_per_s": {"rev-vdW-DF2": [9.0, 9.6, 10.1], "r²SCAN+rVV10": [8.4, 9.1, 9.7], "optB88-vdW": [9.3, 9.9, 10.3], "RPBE": [8.9, 9.6, 10.0], "range": [0.9, 0.8, 0.6], "range_without_RPBE": [0.9, 0.8, 0.6]}}, "from_the_gas": {"about": "Of an ideal gas that is trapped at every collision, and then either leaves or takes this step, on 15 sites a nm². It assumes a free way to where the path begins, which may be a ready hole in the layer, so the real chance may be orders of magnitude lower.", "collisions_per_site_and_s_at_10_Pa": [9300.0, 8500.0, 7800.0], "log10_chance_per_collision_if_the_way_in_is_free": {"rev-vdW-DF2": [0.0, -0.2, -0.6], "r²SCAN+rVV10": [0.0, -0.3, -0.9], "optB88-vdW": [0.0, -0.1, -0.5], "RPBE": [-9.4, -8.7, -8.2], "range": [9.4, 8.6, 7.7], "range_without_RPBE": [0.0, 0.2, 0.4]}}}, "in_rev-vdW-DF2": {"apart": {"SiH3N(CH3)2*": "N to 1 Si; Si to 1 Si and 1 Ti; H to 1 Ti", "SiH3*": "Si to 1 Si and 1 Ti; H to 1 Ti"}, "along_the_path": {"before": {"eV_against_the_top_on_the_structures_mesh": -0.02, "parting_N5–Si10_Å": 2.13, "bonded": "N to 1 Si; Si to 1 Si and 1 Ti; H to 1 Ti"}, "top": {"eV_against_the_top_on_the_structures_mesh": 0.0, "parting_N5–Si10_Å": 2.42, "bonded": "N to 1 Si; Si to 1 Si and 1 Ti; H to 1 Ti"}, "after": {"eV_against_the_top_on_the_structures_mesh": -0.12, "parting_N5–Si10_Å": 3.48, "bonded": "N to 1 Si; Si to 1 Si and 1 Ti; H to 1 Ti"}}, "at_the_top": {"bonds_to_the_slab_Å": {"N5–Si(s)": [1.85], "Si10–Si(s)": [2.38], "Si10–Ti(s)": [2.86], "H11–Ti(s)": [1.92]}, "own_bonds_Å": {"C1–N5": 1.47, "N5–C6": 1.47, "Si10–H11": 1.63, "Si10–H12": 1.5, "Si10–H13": 1.5}, "bader_charge_e": -0.79, "bader_charges_e": {"C1": 0.31, "N5": -1.36, "C6": 0.31, "Si10": 1.82}, "work_function_eV": {"the_layer_alone": 4.35, "with_it": 4.21}, "wavenumbers_cm-1": "69i 78 95 115 183 197 237 261 277 287 339 430 488 540 698 840 857 893 1028 1067 1121 1128 1180 1210 1382 1405 1413 1429 1431 1448 1486 2084 2107 2880 2886 2943 2946 2971 2992", "to_the_nearest_spectators_Å": ["H9–H(l) 2.50", "H11–H(l) 2.53", "H3–H(l) 2.60"], "structure_Å": "C1 0.00 0.00 2.73; H2 -0.33 0.48 3.66; H3 0.63 -0.87 3.00; H4 0.61 0.71 2.16; N5 -1.16 -0.41 1.94; C6 -2.00 -1.37 2.67; H7 -2.33 -0.93 3.62; H8 -1.45 -2.30 2.87; H9 -2.89 -1.61 2.06; Si10 -2.56 1.50 1.42; H11 -3.48 2.79 1.05; H12 -3.53 0.93 2.41; H13 -1.44 2.26 2.07; Si(s) -0.85 -0.79 0.15; Ti(s) -3.49 2.93 -0.87; Si(s) -2.72 0.52 -0.75; H(l) -3.73 -3.86 2.78; H(l) -3.46 4.59 2.82; H(l) 3.21 -1.20 2.91"}}, "notes": ["Some of the clean face's values are from a cell of another width.", "The clean face's top is no saddle."], "doubts": ["The barrier to getting through the layer from the gas has no estimate here, and may be what limits this step.", "Some of these results are doubtful; see the notes after them."], "notes_on_the_results": {"doubts": ["In rev-vdW-DF2 1 of 5 starts of SiH3N(CH3)2* on the clean face didn't stay as they were. The lowest of those became SiH2N(CH3)2* + H*, 0.27 eV above the given state, which may be short-lived."]}, "run_times": ["a search for a fragment's layers with the learned potential PET-MAD (192 atoms): 5,663 s on 16 vCPUs (AMD EPYC).", "anneals by molecular dynamics, and relaxations with a learned potential, and not DFT (132 atoms): 143 s on one shared H100.", "relaxations with a learned potential, and not DFT (132 atoms): 3 s on one shared H100.", "rev-vdW-DF2 relaxation of a slab in our DFT code, 4 runs (132 atoms): 192 to 464 s each on 16 vCPUs (AMD EPYC).", "rev-vdW-DF2 single point on a slab in our DFT code, with a search for lower electronic states, 3 runs (132 to 145 atoms): 32 to 344 s each on 16 vCPUs (AMD EPYC).", "a search for a fragment's poses with the learned potential PET-MAD (109 atoms): 1,008 s on 16 vCPUs (AMD EPYC).", "a search for a step's saddles with the learned potential PET-MAD, 2 runs (109 to 145 atoms): 851 to 1,902 s each on 16 vCPUs (Intel Xeon).", "a search for a fragment's poses among spectators with the learned potential PET-MAD (145 atoms): 1,310 s on 16 vCPUs (AMD EPYC).", "rev-vdW-DF2 search for a saddle and its ends in our DFT code, with the learned potential PET-MAD choosing the steps (145 atoms): 3,608 s on 16 vCPUs (Intel Xeon).", "r²SCAN+rVV10 single point on a slab in our DFT code, with a search for lower electronic states, 2 runs (132 to 145 atoms): 143 to 161 s each on 16 vCPUs (AMD EPYC).", "optB88-vdW single point on a slab in our DFT code, with a search for lower electronic states, 2 runs (132 to 145 atoms): 52 to 66 s each on 16 vCPUs (AMD EPYC, Intel Xeon).", "RPBE single point on a slab in our DFT code, with a search for lower electronic states, 2 runs (132 to 145 atoms): 49 to 50 s each on 16 vCPUs (AMD EPYC).", "rev-vdW-DF2 force constants of an adsorbate by finite differences in our DFT code, 3 runs (145 atoms): 397 to 2,391 s each on 16 vCPUs (AMD EPYC, Intel Xeon)."]}